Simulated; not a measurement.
{"material": "amorphous SiO₂/largely crystalline HfO₂ with an oxide layer of 50% Ag and 50% V", "family": "dipole layers between amorphous silica and largely crystalline hafnia", "design": {"dopant": "Ag", "codopant": "V", "share": 50}, "added_cations_1e14_per_cm2": {"Ag": 3.63, "V": 3.63}, "method": "Learned potentials made this structure. NEP89 quenched the two films, and PET-MAD relaxed them, and then, with every mass set to 25 u, melted the middle of the stack at 5000 K, held it at 3200 K for 4.5 ps, cooled it to 1400 K in 9 ps and then to 100 K, and relaxed it. r²SCAN at 500 eV (PAW, Γ point, dipole correction) then relaxed it for up to 12 steps, towards 0.12 eV/Å. Atoms tagged 0 stayed where the potentials put them, and those tagged 2 moved as one body. The undoped stacks' and crystalline oxides' values were calculated beforehand in the DFT code, with the same PAW files. A threshold shift is the vacuum step of a blank, which is the same stack with a layer of HfO₂, less this stack's.", "check_against_measurements": "This method missed its check: for six elements, differences between mean shifts were 0.32 V off, where 0.25 was allowed and predicting no change gives 0.44. That supports a large change's direction, and not its size. The other quantities are unchecked. No measured shift was compared for Ag. No measured shift was compared for V.", "limits": "There is no silicon channel, gate metal or fixed charge, and the layer was put at the interface by hand. The potentials have no explicit long-range electrostatics. PET-MAD's energies favour large dipoles more than r²SCAN's do, so it probably exaggerates differences between layers. The slab's free faces can set its gap. The melt's height is fixed by an assumed volume for each oxide, which the added thickness mostly repeats.", "note": "This is one small glass. Its step scatters from glass to glass by 0.6 to 1.2 V, depending on the layer, so only the mean of many is a prediction. A state's shares are as the DFT code divides it among the atoms, and another division would give other shares.", "zero_of_the_shifts": "The blank only adds HfO₂ to HfO₂, which should shift nothing, yet its vacuum step lies 0.26 ± 0.05 V from that of the stack with no layer, for an unknown cause. So the zero of these shifts is unsure by about that much, and those from the blank were mostly more negative than the measured ones.", "threshold_shift_of_all_cells_V": {"mean": -0.588, "standard_error": 0.077, "cells": 123, "mean_from_the_stack_with_no_layer": -0.32}, "r2SCAN": {"vacuum_step_hafnia_less_silica_eV": -0.847, "slab_gap_eV": 1.782, "highest_filled_state_shares": {"O": 0.42, "Si": 0.0, "Hf": 0.02, "V": 0.02, "Ag": 0.53}, "lowest_empty_state_shares": {"O": 0.27, "Si": 0.01, "Hf": 0.02, "V": 0.69, "Ag": 0.02}, "threshold_shift_V": -0.83, "largest_force_left_eV_per_angstrom": 0.484, "dopants": {"Ag": {"effective_coordination_number": 2.59, "oxygen_bond_angstrom": 2.238, "share_of_its_oxygens_on_Si": 0.25, "share_of_its_oxygens_on_Hf": 0.38}, "V": {"effective_coordination_number": 3.72, "oxygen_bond_angstrom": 1.705, "share_of_its_oxygens_on_Si": 0.2, "share_of_its_oxygens_on_Hf": 0.47}}, "Si_O_Si_bridges": 45, "oxygens_on_one_Si": 6, "O_O_bonds": 0}, "structure_from_the_learned_potentials": {"cell_angstrom": [10.5, 10.5, 29.0], "elements": "O O O O Si O O Si Si Si O O Si O O O O Si Si O O O O O Si Si O Si O O O O O Si Si Si O Si Si Si Si O O O O O O Si O O O O O O O O O O Si Si Si O O Si O O Si O O O Si O O O Hf O O Hf O O O Hf O O Hf O Hf Hf O O O O Hf Hf Hf O O O Hf Hf O O O O O O O Hf Hf Hf Hf O O Hf Hf O O O O Hf O O Hf Hf O Hf O Hf O O O Hf O O O O O O Hf O O O O O O O V Ag O O Ag O Ag O V Ag O O O V V O O O", "tags": "01001011111001110110111010011010100000000111001001101010000100000110111021211212122221222112111221122222221111111222111112112112121212122222121111111111111111111111", "positions_angstrom": [[6.782, 2.084, 7.332], [9.129, 8.404, 10.601], [2.41, 1.189, 8.13], [6.141, 0.869, 5.093], [0.962, 6.817, 11.838], [6.708, 7.78, 6.361], [4.816, 6.95, 12.007], [10.452, 2.078, 10.754], [10.325, 5.104, 9.626], [5.565, 10.187, 13.755], [3.973, 4.483, 12.562], [4.824, 8.987, 5.214], [7.979, 6.825, 6.779], [5.219, 2.289, 11.797], [4.689, 6.258, 9.509], [0.959, 6.004, 10.43], [10.348, 5.186, 8.014], [2.395, 0.482, 9.596], [8.373, 7.28, 9.71], [9.706, 1.882, 7.735], [1.381, 1.336, 10.543], [6.672, 0.655, 14.414], [8.908, 5.779, 10.027], [5.014, 4.557, 7.53], [5.196, 0.854, 11.023], [10.426, 5.354, 6.399], [1.465, 5.712, 5.947], [3.796, 6.056, 12.933], [2.064, 9.43, 9.211], [2.702, 5.34, 8.225], [10.449, 3.57, 10.121], [10.083, 3.88, 5.843], [0.731, 2.996, 14.543], [9.359, 0.531, 8.569], [7.016, 2.098, 5.72], [4.957, 0.007, 5.821], [5.346, 5.989, 5.271], [6.513, 0.741, 8.19], [1.21, 9.049, 7.853], [5.143, 7.518, 5.881], [9.977, 2.309, 6.189], [6.863, 7.336, 10.292], [4.105, 4.51, 18.169], [2.251, 6.43, 12.69], [9.336, 6.486, 5.904], [7.905, 10.429, 8.208], [3.746, 0.459, 10.454], [2.366, 6.455, 7.098], [0.948, 1.643, 5.854], [5.63, 10.242, 12.116], [6.143, 1.014, 9.729], [7.331, 5.355, 6.968], [8.938, 9.245, 13.209], [8.602, 1.874, 5.38], [4.046, 3.733, 9.962], [1.222, 7.476, 7.643], [6.362, 3.542, 5.32], [3.753, 7.246, 6.744], [2.174, 0.802, 6.534], [5.693, 6.369, 10.764], [5.979, 4.816, 6.249], [10.334, 9.829, 8.128], [5.356, 10.391, 7.418], [4.13, 4.898, 8.846], [1.809, 9.721, 6.506], [0.873, 8.517, 11.853], [4.867, 3.793, 11.393], [3.577, 0.885, 5.713], [9.39, 1.043, 10.093], [6.115, 4.823, 11.137], [9.681, 8.36, 12.151], [8.545, 7.534, 8.099], [7.698, 5.62, 22.081], [2.47, 9.443, 19.685], [2.446, 6.74, 22.377], [0.62, 7.354, 18.037], [4.706, 9.541, 17.889], [9.448, 1.488, 22.379], [0.856, 4.645, 18.288], [7.696, 8.147, 21.889], [9.509, 1.753, 20.232], [4.196, 4.156, 23.477], [4.188, 2.899, 21.894], [5.946, 8.112, 23.84], [2.446, 1.491, 22.379], [5.904, 6.784, 16.514], [5.948, 6.738, 22.372], [4.195, 9.405, 23.475], [2.449, 5.306, 23.907], [1.526, 8.32, 15.393], [7.737, 10.274, 17.065], [0.693, 8.146, 21.891], [7.762, 8.203, 19.816], [9.428, 0.765, 18.282], [4.179, 2.968, 19.691], [5.949, 5.304, 23.901], [0.694, 2.897, 21.896], [9.287, 8.248, 15.776], [4.299, 8.566, 19.632], [5.947, 1.489, 22.377], [9.447, 2.861, 23.849], [2.444, 8.113, 23.847], [5.946, 0.053, 23.904], [2.447, 0.055, 23.905], [4.196, 0.374, 22.085], [7.696, 2.896, 21.893], [6.008, 4.298, 19.826], [9.622, 5.822, 18.465], [7.619, 3.127, 19.873], [0.819, 3.034, 19.795], [0.788, 8.511, 19.849], [4.072, 7.008, 18.395], [9.417, 9.529, 19.464], [0.696, 9.402, 23.476], [7.697, 9.401, 23.474], [9.447, 0.051, 23.906], [9.225, 2.725, 16.865], [9.346, 5.361, 16.497], [5.938, 7.043, 20.165], [8.157, 9.928, 15.044], [9.57, 7.04, 20.241], [7.697, 0.372, 22.087], [2.535, 5.642, 18.757], [5.814, 5.768, 18.36], [9.446, 8.11, 23.843], [6.043, 0.5, 18.358], [7.035, 4.281, 17.275], [7.698, 4.155, 23.474], [5.853, 1.713, 20.244], [9.446, 5.304, 23.903], [0.683, 1.748, 18.307], [0.697, 4.153, 23.48], [2.486, 1.84, 20.272], [5.945, 2.864, 23.845], [0.248, 9.984, 17.156], [0.697, 0.37, 22.086], [0.699, 5.619, 22.087], [2.445, 2.863, 23.851], [9.448, 6.738, 22.374], [4.188, 8.149, 21.891], [9.248, 4.291, 19.668], [4.196, 5.622, 22.086], [2.54, 4.278, 20.163], [7.773, 6.762, 18.413], [6.259, 9.578, 19.808], [4.542, 1.813, 18.025], [0.285, 8.436, 16.504], [3.304, 8.879, 16.439], [6.245, 8.756, 14.367], [9.974, 6.752, 12.531], [1.479, 2.408, 16.455], [9.518, 0.887, 14.799], [2.349, 9.508, 13.222], [9.998, 2.19, 12.296], [8.385, 3.983, 16.218], [3.976, 1.128, 16.074], [4.166, 6.47, 14.444], [4.047, 10.422, 14.256], [2.194, 6.95, 20.257], [9.796, 2.402, 14.034], [5.85, 6.991, 14.862], [7.652, 1.752, 18.482], [8.47, 3.485, 14.463], [6.901, 6.002, 14.204]]}, "structure_after_r2SCAN": {"cell_angstrom": [10.5, 10.5, 29.0], "elements": "O O O O Si O O Si Si Si O O Si O O O O Si Si O O O O O Si Si O Si O O O O O Si Si Si O Si Si Si Si O O O O O O Si O O O O O O O O O O Si Si Si O O Si O O Si O O O Si O O O Hf O O Hf O O O Hf O O Hf O Hf Hf O O O O Hf Hf Hf O O O Hf Hf O O O O O O O Hf Hf Hf Hf O O Hf Hf O O O O Hf O O Hf Hf O Hf O Hf O O O Hf O O O O O O Hf O O O O O O O V Ag O O Ag O Ag O V Ag O O O V V O O O", "tags": "01001011111001110110111010011010100000000111001001101010000100000110111021211212122221222112111221122222221111111222111112112112121212122222121111111111111111111111", "positions_angstrom": [[6.782, 2.084, 7.332], [9.208, 8.398, 10.538], [2.41, 1.189, 8.13], [6.141, 0.869, 5.093], [1.066, 6.794, 11.859], [6.708, 7.78, 6.361], [4.757, 6.942, 11.937], [10.506, 2.064, 10.716], [10.379, 5.091, 9.63], [5.9, 10.219, 13.638], [3.994, 4.454, 12.572], [4.824, 8.987, 5.214], [7.979, 6.825, 6.779], [5.209, 2.276, 11.796], [4.736, 6.254, 9.467], [1.03, 5.942, 10.467], [10.348, 5.186, 8.014], [2.444, 0.458, 9.588], [8.41, 7.258, 9.711], [9.706, 1.882, 7.735], [1.428, 1.295, 10.548], [7.077, 0.59, 14.34], [8.965, 5.768, 10.039], [5.014, 4.557, 7.53], [5.257, 0.858, 11.005], [10.426, 5.354, 6.399], [1.465, 5.712, 5.947], [3.858, 6.027, 12.961], [2.102, 9.419, 9.187], [2.702, 5.34, 8.225], [10.521, 3.542, 10.072], [10.083, 3.88, 5.843], [1.266, 3.098, 14.059], [9.359, 0.531, 8.569], [7.016, 2.098, 5.72], [4.957, 0.007, 5.821], [5.346, 5.989, 5.271], [6.513, 0.741, 8.19], [1.21, 9.049, 7.853], [5.143, 7.518, 5.881], [9.977, 2.309, 6.189], [6.908, 7.308, 10.314], [5.084, 4.911, 17.758], [2.294, 6.389, 12.803], [9.336, 6.486, 5.904], [7.905, 10.429, 8.208], [3.795, 0.4, 10.475], [2.366, 6.455, 7.098], [0.948, 1.643, 5.854], [5.908, 10.263, 11.993], [6.135, 1.111, 9.69], [7.331, 5.355, 6.968], [9.168, 9.386, 13.057], [8.602, 1.874, 5.38], [4.019, 3.733, 9.96], [1.222, 7.476, 7.643], [6.362, 3.542, 5.32], [3.753, 7.246, 6.744], [2.174, 0.802, 6.534], [5.712, 6.354, 10.751], [5.979, 4.816, 6.249], [10.334, 9.829, 8.128], [5.356, 10.391, 7.418], [4.13, 4.898, 8.846], [1.809, 9.721, 6.506], [1.032, 8.483, 11.744], [4.858, 3.777, 11.38], [3.577, 0.885, 5.713], [9.419, 1.04, 10.089], [6.102, 4.796, 11.1], [9.847, 8.395, 12.045], [8.545, 7.534, 8.099], [8.675, 6.054, 21.63], [3.376, 9.907, 19.294], [3.423, 7.173, 21.927], [1.515, 7.737, 17.632], [5.542, 9.987, 17.562], [10.425, 1.922, 21.928], [1.785, 5.083, 17.859], [8.673, 8.58, 21.438], [10.464, 2.16, 19.773], [5.173, 4.59, 23.027], [5.165, 3.333, 21.444], [6.924, 8.546, 23.39], [3.423, 1.924, 21.928], [6.869, 6.513, 15.971], [6.925, 7.172, 21.922], [5.173, 9.839, 23.025], [3.426, 5.739, 23.456], [2.355, 8.608, 14.996], [8.47, 10.281, 16.976], [1.67, 8.58, 21.44], [8.685, 8.707, 19.341], [10.436, 1.149, 17.935], [5.137, 3.403, 19.266], [6.927, 5.738, 23.45], [1.672, 3.33, 21.446], [10.116, 8.553, 15.467], [5.165, 8.935, 19.249], [6.925, 1.922, 21.926], [10.424, 3.295, 23.398], [3.421, 8.546, 23.396], [6.924, 0.486, 23.453], [3.425, 0.488, 23.454], [5.173, 0.807, 21.634], [8.673, 3.33, 21.442], [6.93, 4.708, 19.499], [10.502, 6.202, 18.113], [8.57, 3.53, 19.35], [1.782, 3.487, 19.355], [1.74, 8.924, 19.417], [5.077, 7.412, 17.914], [10.404, 9.961, 19.125], [1.674, 9.835, 23.025], [8.674, 9.834, 23.023], [10.425, 0.485, 23.455], [10.308, 3.156, 16.372], [10.317, 5.785, 16.054], [6.905, 7.45, 19.741], [8.712, 10.068, 14.946], [10.5, 7.454, 19.794], [8.674, 0.805, 21.636], [3.506, 6.055, 18.279], [6.79, 6.165, 18.05], [10.423, 8.543, 23.393], [6.95, 0.858, 18.056], [8.324, 4.64, 17.387], [8.676, 4.588, 23.023], [6.866, 2.146, 19.797], [10.423, 5.737, 23.452], [1.644, 2.187, 17.865], [1.674, 4.587, 23.029], [3.453, 2.284, 19.823], [6.923, 3.298, 23.394], [1.17, 10.342, 16.767], [1.674, 0.804, 21.635], [1.676, 6.052, 21.636], [3.423, 3.297, 23.4], [10.426, 7.171, 21.923], [5.165, 8.582, 21.44], [10.274, 4.685, 19.364], [5.173, 6.056, 21.635], [3.494, 4.729, 19.707], [8.699, 7.249, 17.956], [7.099, 9.97, 19.527], [5.534, 2.255, 17.609], [1.142, 8.78, 16.128], [4.105, 9.228, 16.157], [6.337, 8.716, 14.195], [10.067, 6.811, 12.524], [2.352, 2.84, 15.933], [9.957, 1.076, 14.778], [2.676, 9.698, 12.922], [10.046, 2.196, 12.256], [9.35, 4.418, 15.954], [4.756, 1.504, 15.79], [4.461, 6.351, 14.429], [4.411, 10.673, 14.082], [3.256, 7.411, 19.778], [10.224, 2.589, 13.944], [6.206, 6.924, 14.474], [8.637, 2.079, 17.962], [9.02, 3.872, 14.276], [7.073, 6.182, 13.36]]}, "run_times": ["melt and quench of 2 cells with the learned potential PET-MAD, 64 runs (164 atoms): 2,254 to 5,257 s each on 4 vCPUs (AMD EPYC, Intel Xeon).", "r²SCAN relaxation, 126 runs (164 atoms): 85 to 1,202 s each on 16 vCPUs (AMD EPYC, Intel Xeon).", "HSE06 single point, 4 runs (164 atoms): 884 to 1,703 s each on 16 vCPUs (Intel Xeon)."]}